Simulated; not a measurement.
{"material": "amorphous Hf₅₀Al₂₈Si₂₂ oxide", "nominal_atomic_percent": {"Al": 9.79, "Hf": 17.48, "O": 65.03, "Si": 7.69}, "how_its_cells_were_made": "The learned potential PET-MAD-S 1.6 cooled 6 melts of about 102 atoms (starting temperature 4100 to 4400 K) at 90 to 97 K/ps, with its pressure corrected to DFT's, to 45% of their starting temperature, and then to 300 K in a few ps. VASP, in r²SCAN+rVV10 without spin, then relaxed each glass's atoms and volume at 0 K. Springs kept the hot anions from pairing. So fast a quench leaves more disorder than a real glass has, and the composition may really crystallise or unmix.", "cells": 6, "density": {"method": "The volume that VASP's r²SCAN+rVV10 gave after the learned potential's quench.", "known_error": "It was 4% from the measured density (root mean square) in 45 oxide glasses and dense films.", "g_per_cm3": 6.32}, "thermal_conductivity": {"method": "Calculated by the harmonic theory of Allen and Feldman, in r²SCAN+rVV10 without spin, by our plane-wave PAW DFT code. That relaxed each cell's atoms again at its volume, to 0.003 eV/Å, and found its force constants by perturbation theory, at 500 eV and Γ. They were interpolated to 4×4×4 wavevectors, with the long-ranged forces of the Born charges. A mode's diffusivity sums its couplings to the others by the heat flux, and we gave that sum's delta function a Gaussian's standard deviation of 1.3 to 1.4 meV, which is four spacings of the lower half of the modes. The modes have Bose–Einstein statistics, and the structure is frozen at every temperature. Anharmonicity, the long free paths of sound waves, any electrons' heat and a film's interfaces are left out.", "known_error": "It usually reads low, and it failed its check on films. For about 55 bulk oxide glasses at room temperature, it gave a median 0.8 of the measured value, and 0.65 to 1.1 for eight in ten. About a quarter of those were measured as diffusivities, which we multiplied by our own heat capacities. For 19 oxide and nitride films the median was 0.8 too, but that range was 0.5 to 1.6, and it predicted the changes between one laboratory's films no better than assuming none. In–Zn and In–Ga–Zn oxides read 0.45 to 0.75, and no oxide of Hf or Zr could be checked. Other temperatures are nearly unchecked, and the cold values can be much lower still, as Si₃N₄'s was at 100 K.", "numerical_tests": "In tests on three to fourteen oxide cells each, other k-points, a higher cutoff or HSE06 moved the value at 300 K by under 2%. Twice the atoms moved Al₂O₃'s by 2%, and SiO₂'s by −1 ± 8%. VASP's force constants, with our own sum, agreed within 3% in two cells.", "cautions": ["Some of these results are doubtful; see the notes after them."], "at_300_k_w_per_m_k": 0.738, "its_standard_error_over_the_cells": 0.01, "by_cell_at_300_k_w_per_m_k": {"1": 0.741, "2": 0.731, "3": 0.739, "4": 0.774, "5": 0.763, "6": 0.679}, "thermal_diffusivity_at_300_k_mm2_per_s": 0.315, "by_temperature_w_per_m_k": {"100 K": 0.347, "150 K": 0.487, "200 K": 0.596, "250 K": 0.677, "300 K": 0.738, "400 K": 0.817, "500 K": 0.863, "600 K": 0.891}, "notes_on_the_results": {"cautions": ["In cells 4 and 6, some interpolated modes away from Γ are imaginary, and are left out.", "In cell 6, halving or doubling the Gaussian changes the value at 100 K by 10%."]}}, "minimum_thermal_conductivity": {"method": "Cahill and Pohl's formula, for comparison, with the speeds of sound from Voigt's averages of VASP's r²SCAN+rVV10 elastic constants. For those a learned potential proposed how the ions follow a strain.", "known_error": "For about 75 oxides and nitrides, the value at 300 K was a median 1.0 times the measured one, and 0.7 to 1.6 for eight in ten. Such cells' Young's moduli average about a fifth under the measured ones, so the speeds are probably a tenth low.", "longitudinal_and_transverse_speeds_km_per_s": [4.78, 2.65], "at_300_k_w_per_m_k": 0.95, "at_high_temperature_w_per_m_k": 1.1}, "thermodynamics": {"method": "Our harmonic sums over the same r²SCAN+rVV10 modes of our DFT code, at constant volume.", "known_error": "They weren't checked against measurements. They leave out anharmonicity, expansion, the glass transition and the configurational entropy.", "heat_capacity_j_per_g_k": {"100 K": 0.141, "150 K": 0.218, "200 K": 0.281, "250 K": 0.332, "300 K": 0.371, "400 K": 0.425, "500 K": 0.458, "600 K": 0.479}, "vibrational_entropy_at_300_k_j_per_k_and_mole_of_atoms": 17.3, "zero_point_energy_mev_per_atom": 81.7}, "vibrations": {"method": "Our sums over the same harmonic r²SCAN+rVV10 modes and Allen–Feldman diffusivities of our DFT code, with the cells pooled. A participation ratio is 1 where all atoms share a mode's energy equally.", "known_error": "They weren't checked against measurements. In four cells of various glasses, VASP's wavenumbers agreed within about 5 cm⁻¹ (root mean square). So small a cell describes the lowest band poorly, and overstates a localised mode's participation ratio.", "columns": ["per cent of the modes", "their mean diffusivity in mm²/s", "per cent of the conductivity at 300 K", "their mean participation ratio at Γ", "per cent of the infrared intensity at Γ, by the Born charges of every cell"], "by_wavenumber_per_cm": {"0 to 100": [7.8, 0.563, 20.1, 0.18, 0.6], "100 to 200": [14.9, 0.344, 22.7, 0.29, 3.4], "200 to 300": [13.8, 0.293, 16.6, 0.4, 7.8], "300 to 400": [13.4, 0.287, 14.1, 0.39, 12.6], "400 to 500": [12.7, 0.274, 11.0, 0.35, 16.9], "500 to 600": [11.2, 0.243, 7.2, 0.31, 14.8], "600 to 700": [7.9, 0.253, 4.3, 0.26, 10.5], "700 to 800": [5.9, 0.21, 2.2, 0.19, 9.3], "800 to 900": [5.0, 0.149, 1.0, 0.11, 7.8], "900 to 1000": [3.8, 0.124, 0.5, 0.08, 6.8], "1000 to 1100": [2.6, 0.133, 0.3, 0.07, 6.4], "1100 to 1200": [1.1, 0.096, 0.1, 0.03, 3.2]}}, "dielectric_response": {"method": "Perturbation theory in r²SCAN+rVV10 by our DFT code, on a shifted 2×2×2 mesh, with the ions' part from the harmonic modes at Γ. One soft mode can dominate that part in a cell, so these are medians over every cell.", "known_error": "These weren't themselves checked against measurements. In 356 oxide cells both constants were a median 2% above those of a method in VASP, whose static constant erred by about 25% against measured oxides. That one was 1.6 to 1.8 times too high for five of nine films with much La or Zr, and only 0.4 to 0.6 of the four highest measured constants, those of Nb₂O₅, SrTa₂O₆, LaLuO₃ and a bismuth borate.", "electronic_dielectric_constant": 3.45, "static_dielectric_constant": 12.3, "mean_born_charges_e": {"Al": 2.94, "Hf": 4.66, "O": -2.1, "Si": 3.5}}, "run_times": ["r²SCAN+rVV10 relaxation, perturbation theory with a field and Allen–Feldman sums in our DFT code, 6 runs (97 to 103 atoms): 343 to 740 s each on 16 vCPUs (AMD EPYC)."]}